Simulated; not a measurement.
{"formula": "Sc2Fe3Si5", "space_group": "P4/mnc", "property": "pair of antisites", "of": {"defect": "two of Fe, Sc and Si on each other's sites", "charge": 0}, "method": {"name": "r²SCAN supercell, relaxed in a fixed cell", "program": "dft", "known_error": "It wasn't checked against measurement; in our tests larger cells changed it by up to 0.52 eV, and may change it by more where the two atoms aren't neighbours or leave their sites."}, "notes": ["An element's sites are numbered in the order in which the structure lists them."], "caution": "Some of these results are doubtful; see the notes after them.", "structure": {"cell": {"a": 10.092, "c": 5.244}, "sites": [["Sc", "8h", 0.069, 0.2367, 0], ["Fe", "4d", 0, 0.5, 0.25], ["Fe", "8h", 0.3564, 0.623, 0], ["Si", "4e", 0, 0, 0.2492], ["Si", "8g", 0.1775, 0.6775, 0.25], ["Si", "8h", 0.1812, 0.4732, 0]], "relaxed_in": "r²SCAN", "starting_structure": "a calculated one from the Materials Project"}, "values": {"energy_to_exchange_two_nearby_atoms_eV": null}, "ground_state": {"method": "r²SCAN", "program": "dft", "energy_above_hull_meV_per_atom": 0, "magnetic_order": "antiferromagnetic", "kind_of_order_is_decided_in_this_method": false}, "notes_on_the_results": {"notes": ["Those differ slightly, which adds to the error of any difference between the runs, and can by itself fail a check.", "Its energy isn't settled. It changes the moments of atoms over 5.0 Å away by up to 0.7 μB, so the supercell has left the crystal's magnetic state. In a supercell of 80 atoms that repeats every 10.5 Å, the calculation gave 1.93 eV for the exchange of Fe1–Si2 (2.53 Å). The cell's net moment changed by 1.09 μB. A lone swap's energy in this crystal may be very different, so nothing here counts as a value. A learned potential (PET-OMat) gave DFT its first guess.", "The remaining notes are on the crystal's structure and ground state.", "The magnetic order is undecided, since the lowest states are too close to rank with confidence. DFT often gives a metal weak moments that the real one lacks, so this one's may not be real."]}, "run_times": {"this_property": ["The learned potential PET-OMat, relaxations of a supercell with an antisite pair (80 atoms, 16 defect positions): 35 s on 16 vCPUs (AMD EPYC).", "r²SCAN relaxation in a fixed cell, 3 runs (80 atoms, 3×3×3 k-mesh, spin-polarised): from 4.6 min (4 steps) to 13 min (5 steps) on 16 vCPUs (Intel Xeon), summing to 28 min.", "r²SCAN single point, 5 runs (spin-polarised): from 36 s (40 atoms, 54 k-points) to 24 min (80 atoms, 160 k-points) on 16 vCPUs, summing to 47 min.", "r²SCAN relaxation in a fixed cell, unfinished (80 atoms, 3×3×3 k-mesh, spin-polarised): 6.0 h on 16 vCPUs (Intel Xeon).", "r²SCAN relaxation in a fixed cell, with its SCF unconverged (80 atoms, 3×3×3 k-mesh, spin-polarised, 2 steps): 2.0 h on 16 vCPUs (Intel Xeon).", "r²SCAN relaxation in a fixed cell (80 atoms, 3×3×3 k-mesh, spin-polarised, 10 steps): 6.4 h on 32 vCPUs (Intel Xeon).", "Together these used 354 vCPU-hours.", "Its runs, timed or not, include those on the perfect crystal."]}}